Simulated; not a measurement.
{"formula": "ScPd7Si2", "space_group": "I4/mmm", "property": "electric field gradients and quadrupole couplings", "method": {"name": "r²SCAN", "program": "our DFT code", "known_error": "In our tests on 74 crystals, 83 quadrupole couplings of various elements lay typically 10% from the measured ones, and within 25% four times in five, though small ones can be far off."}, "notes": ["The gradients are for atoms at rest. Vzz is the tensor's principal value of largest size. A coupling is the size of eQVzz/h, for the isotope's tabulated quadrupole moment Q (Stone, IAEA, INDC(NDS)-0833, 2021). A site's number counts its element's sites in the structure's order."], "caution": "Some of these results are doubtful; see the notes after them.", "values": {"sites": {"Sc": {"Vzz_1e21_V_per_m2": -0.51, "asymmetry": 0.0, "Vzz_axis": "along c", "isotope": "45Sc", "quadrupole_coupling_size_MHz": 2.71, "highest_NQR_line_MHz": 0.581}, "Pd1": {"Vzz_1e21_V_per_m2": -11.1, "asymmetry": 0.0, "isotope": "105Pd", "quadrupole_coupling_size_MHz": 177, "highest_NQR_line_MHz": 53.0}, "Pd2": {"Vzz_1e21_V_per_m2": -0.3, "asymmetry": 0.0, "isotope": "105Pd", "quadrupole_coupling_size_MHz": 4.83, "highest_NQR_line_MHz": 1.45}, "Pd3": {"Vzz_1e21_V_per_m2": -3.45, "asymmetry": 0.07, "isotope": "105Pd", "quadrupole_coupling_size_MHz": 55.1, "highest_NQR_line_MHz": 16.5}, "Si": {"Vzz_1e21_V_per_m2": -0.27, "asymmetry": 0.0}}}, "structure": {"cell": {"a": 3.964, "c": 19.653}, "sites": [["Sc", "2a", 0, 0, 0], ["Pd", "2b", 0, 0, 0.5], ["Pd", "4d", 0, 0.5, 0.25], ["Pd", "8g", 0, 0.5, 0.1041], ["Si", "4e", 0, 0, 0.3262]], "relaxed_in": "r²SCAN", "starting_structure": "a calculated one from the Alexandria database"}, "ground_state": {"method": "r²SCAN", "program": "our DFT code", "energy_above_hull_meV_per_atom": 22, "magnetic_order": "none"}, "notes_on_the_results": {"notes": ["The gradient at Pd1, Pd2 and Pd3 is what is left of large parts that cancel. In our repeats of gradients over 0.3 × 10²¹ V/m² that passed our other checks, our DFT code's and VASP's sizes differed by over a quarter at 3 of 36 sites of Pd and 12 of 55 of Pt.", "At Pd1, Pd2, Pd3 and Si, a coarser mesh of k-points may change the gradient by up to a quarter, or by 0.04 × 10²¹ V/m² where it is small."]}, "run_times": {"this_property": ["Our DFT code, r²SCAN single point with electric field gradients, 2 runs (10 atoms): 11 s (1,600 k-points) and 17 s (2,700 k-points) on 16 vCPUs (AMD EPYC)."]}}